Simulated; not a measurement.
{"series": "Capture at the levels of Se_Si–Ni_i in silicon", "what_changes": "the charge", "about": "These values are gathered from the members' own records, and the series may have further members that aren't given here. A pair of members is compared in the methods that have both. The methods disagree on it if two put it in opposite orders, each by more than any stated margin, and it's otherwise too close to tell if one is within that margin. Signs are counted likewise. A percentage is null where the mean size is within the margin. Agreement between methods doesn't show that they're right.", "quantities": [{"quantity": "the level above the valence band, in eV", "methods_and_checks": ["DFT, in supercells of 120 to 224 sites, with the screened hybrid HSE06, r²SCAN with 1/ε∞ of exact exchange (DD-r²SCAN), the middle-range hybrid HISS and plain r²SCAN. Each has its own band edges and its own curves, along the line between the two charges' minima. A small v is a vacancy. HSE06's levels passed their lab check, missing 55 measured ones, mostly in Si, Ge and GaN, by 0.13 eV on average (10% of the gap), while HISS's and r²SCAN's failed it. HSE06's differences within a host missed by 0.14 eV, nearly their own mean size, its only three in oxides were about 0.4 eV too shallow, and no gate oxide or silicon nitride was checked."], "members": [{"member": "(+2/+1)", "note": "Its own record has further notes.", "HSE06": 0.48, "DD-r²SCAN": 0.39, "HISS": 0.74, "r²SCAN": 0.13}, {"member": "(+1/0)", "note": "Its own record has further notes.", "HSE06": 0.8, "DD-r²SCAN": 0.75, "HISS": 1.08, "r²SCAN": 0.47}], "agreement": {"margin": 0.03, "all methods": {"on_each_member's_sign": {"agree": 2, "disagree": 0}, "on_each_pair's_order": {"agree": 1, "disagree": 0}}, "DD-r²SCAN against HSE06": {"on_each_member's_sign": {"agree": 2, "disagree": 0}, "on_each_pair's_order": {"agree": 1, "disagree": 0}, "mean_difference": -0.07, "mean_absolute_difference_as_percent_of_the_mean_size": 10.9, "mean_absolute_difference_in_changes_between_members_as_percent_of_their_mean_size": 12.5}, "HISS against HSE06": {"on_each_member's_sign": {"agree": 2, "disagree": 0}, "on_each_pair's_order": {"agree": 1, "disagree": 0}, "mean_difference": 0.27, "mean_absolute_difference_as_percent_of_the_mean_size": 42.2, "mean_absolute_difference_in_changes_between_members_as_percent_of_their_mean_size": 6.3}, "r²SCAN against HSE06": {"on_each_member's_sign": {"agree": 2, "disagree": 0}, "on_each_pair's_order": {"agree": 1, "disagree": 0}, "mean_difference": -0.34, "mean_absolute_difference_as_percent_of_the_mean_size": 53.1, "mean_absolute_difference_in_changes_between_members_as_percent_of_their_mean_size": 6.2}}}, {"quantity": "the mean of the two charges' relaxation energies, in eV", "methods_and_checks": ["DFT, in supercells of 120 to 224 sites, with the screened hybrid HSE06, r²SCAN with 1/ε∞ of exact exchange (DD-r²SCAN), the middle-range hybrid HISS and plain r²SCAN. Each has its own band edges and its own curves, along the line between the two charges' minima. A small v is a vacancy. These missed their lab check: 20 in HSE06, mostly in GaN, were too large by 0.17 eV on average (53% of their mean), as an offset and not a factor, though changes within a host were good to 28%."], "members": [{"member": "(+2/+1)", "note": "Its own record has further notes.", "HSE06": 0.05, "DD-r²SCAN": 0.06, "HISS": 0.06, "r²SCAN": 0.05}, {"member": "(+1/0)", "note": "Its own record has further notes.", "HSE06": 0.05, "DD-r²SCAN": 0.05, "HISS": 0.06, "r²SCAN": 0.03}], "agreement": {"margin": 0.03, "all methods": {"on_each_member's_sign": {"agree": 1, "disagree": 0, "too_close_to_tell": 1}, "on_each_pair's_order": {"agree": 0, "disagree": 0, "too_close_to_tell": 1}}, "DD-r²SCAN against HSE06": {"on_each_member's_sign": {"agree": 2, "disagree": 0}, "on_each_pair's_order": {"agree": 0, "disagree": 0, "too_close_to_tell": 1}, "mean_difference": 0.005, "mean_absolute_difference_as_percent_of_the_mean_size": 10.0, "mean_absolute_difference_in_changes_between_members_as_percent_of_their_mean_size": null}, "HISS against HSE06": {"on_each_member's_sign": {"agree": 2, "disagree": 0}, "on_each_pair's_order": {"agree": 0, "disagree": 0, "too_close_to_tell": 1}, "mean_difference": 0.01, "mean_absolute_difference_as_percent_of_the_mean_size": 20.0, "mean_absolute_difference_in_changes_between_members_as_percent_of_their_mean_size": null}, "r²SCAN against HSE06": {"on_each_member's_sign": {"agree": 1, "disagree": 0, "too_close_to_tell": 1}, "on_each_pair's_order": {"agree": 0, "disagree": 0, "too_close_to_tell": 1}, "mean_difference": -0.01, "mean_absolute_difference_as_percent_of_the_mean_size": 20.0, "mean_absolute_difference_in_changes_between_members_as_percent_of_their_mean_size": null}}}]}